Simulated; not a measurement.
{"formula": "Zr2TiAg", "space_group": "P4/mmm", "property": "orbital make-up of the electronic states", "method": {"name": "r²SCAN, with Löwdin's projections of the states", "program": "our DFT code", "known_error": "In our tests on 61 crystals, our DFT code and VASP agreed within 0.05 eV on a centre and 1 point on a share nine times in ten, but another choice of orbitals often changes a share by 10 to 60% of itself, and typically moves a centre by 0.1 eV, or by 0.3 for an early metal's d and 0.7 for a metal's p."}, "notes": ["Our DFT code projects the states on free atoms' orbitals, made orthogonal by Löwdin's method, and our own script averages over energy, so counts and shares are approximate.", "A shell's centre is the mean energy of the middle 80% of its filled states, over all its element's atoms, and its marks are the means around their 10% and 90% points. Its count includes its share of the bonds, so a formally empty shell has one too.", "Energies are from the Fermi level, and states are counted down to −12 eV, or −17 for Zr 4d and Ti 3d. A shell may have gaps between its marks, so its centre is a mean and needn't be a level. Weight in a distant band can pull a mark far out, and the centre too.", "Densities of states are of both spins, and are converged to about 5%, except beside narrow peaks and in dips. Those at the Fermi level are averaged over about 0.1 eV, so beside a steep edge they take in its tail.", "The rest of the states lies in shells that aren't named, such as most elements' outer s, or in no orbital, as between the atoms. Most metals' empty p shells aren't projected on, so their neighbours' counts and shares take in part of that weight."], "values": {"filled_shells": {"Zr 4d": {"electrons_per_atom": 3.2, "centre_eV": -1.4, "lower_mark_eV": -3.8, "upper_mark_eV": -0.3}, "Ti 3d": {"electrons_per_atom": 2.8, "centre_eV": -1.17, "lower_mark_eV": -2.2, "upper_mark_eV": -0.4}, "Ag 4d": {"electrons_per_atom": 9.7, "centre_eV": -5.32, "lower_mark_eV": -5.8, "upper_mark_eV": -4.3}}, "states_at_the_fermi_level_per_eV_per_atom": 0.8, "mean_states_per_eV_per_atom_in_ranges_from_the_fermi_level": {"−1.5 to 0 eV": 1.14, "−0.3 to 0 eV": 0.75, "0 to 0.3 eV": 0.88, "0 to 1.5 eV": 1.22}, "shares_at_the_fermi_level_percent": {"Zr 4d": 62, "Ti 3d": 18, "Ag 4d": 1, "the rest": 18}, "states_at_the_fermi_level_per_eV_per_atom_of_its_element": {"Zr 4d": 1.0, "Ti 3d": 0.58, "Ag 4d": 0.032}}, "structure": {"cell": {"a": 3.105, "c": 8.33}, "sites": [["Zr", "2g", 0, 0, 0.2456], ["Ti", "1c", 0.5, 0.5, 0], ["Ag", "1d", 0.5, 0.5, 0.5]], "relaxed_in": "r²SCAN", "starting_structure": "a calculated one from the Alexandria database"}, "ground_state": {"method": "r²SCAN", "program": "our DFT code", "energy_above_hull_meV_per_atom": 24, "magnetic_order": "none"}, "notes_on_the_results": {"notes": ["Within 1.5 eV of the Fermi level the density of states, per eV and atom and averaged over about 0.1 eV, is highest (2.00) at +1.20 eV. Within 1.5 eV of the Fermi level it is lowest (0.57) at +0.40 eV."]}, "run_times": {"this_property": ["Our DFT code, r²SCAN single point with density of states (4 atoms, 605 k-points, 3,528-point k-mesh for the density of states): 18 s on 4 vCPUs (AMD EPYC)."]}}